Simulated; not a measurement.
{"formula": "LiTlHPO3", "space_group": "C2", "property": "point defect", "of": {"defect": "N on O's site", "site": ["O", "4c", 0.1494, 0.5633, 0.5871]}, "method": {"name": "DD-RSH-CAM supercell at one k-point, with the atoms held where r²SCAN+rVV10 left them after a search in PBEsol, and corrected for its size", "program": "VASP 6.6.1, with our DFT code for the band gap and the permittivities, and pydefect 0.10.1 for the correction", "known_error": "Four deep acceptors' levels were 0.4 to 1.2 eV deeper than measured."}, "notes": ["Charges from +3 to −3 were calculated, in a supercell of 84 atoms whose images lie 10.6 Å apart. There, at one mean-value k-point, away from Γ, VASP relaxed 24 defect structures with PBEsol, and then, with r²SCAN+rVV10, the best at each charge that the defect held. A relaxation stops, often at its first step in the second functional, once it is predicted to gain under 4 meV more in the first or 8 meV in the second, and that gain is counted. One that runs out of steps may have up to 50 meV left. The size correction (after Kumagai and Oba) uses a static permittivity of 9.6 to 13.7 by axis. Of three sites it is on the one that is lowest at a charge of −1, by 0.01 and 0.08 eV in PBEsol. Its other charges were started only there, and on another site its levels may differ.", "VASP then ran DD-RSH-CAM on seven of the defect's structures and on the perfect cell, with the atoms held. Those are the states that were stable in r²SCAN or might become so, and the hybrid hasn't tested any other charge. The valence-band top is the perfect cell's highest level, moved by r²SCAN's step from its k-point to the true top, and the gap of 6.3 eV is DD-RSH-CAM's by our DFT code. These values leave out spin–orbit coupling, which narrows the ground state's gap by 0.39 eV. DD-RSH-CAM's share of exact exchange falls from 100% at short range to 30% at long range, which is the inverse of the crystal's electronic permittivity, and is half way between at 0.4 Å.", "In our tests on nine oxides of Zn, Cd or main-group metals, DD-RSH-CAM's gap was always wider than the measured one, by 0.7 eV on average. So this gap may be too wide, and levels may lie nearer one edge or both than is given.", "The remaining notes are on the crystal's structure and ground state.", "The gap in r²SCAN+rVV10 is typically 20 to 30% too narrow, by our tests.", "With spin–orbit coupling a gap in r²SCAN+rVV10 is usually too narrow, so it needn't be nearer the real one than the gap without."], "caution": "Some of these results are doubtful; see the notes after them.", "structure": {"cell": {"a": 14.194, "b": 5.006, "c": 5.317, "beta": 90.73}, "sites": [["Li", "4c", 0.2483, 0, 0.1843], ["Tl", "4c", 0.0891, 0.0319, 0.7497], ["H", "4c", 0.0568, 0.6013, 0.2177], ["P", "4c", 0.1429, 0.4919, 0.3083], ["O", "4c", 0.1362, 0.1904, 0.268], ["O", "4c", 0.1494, 0.5633, 0.5871], ["O", "4c", 0.2202, 0.6218, 0.1512]], "relaxed_in": "r²SCAN+rVV10", "starting_structure": "a measured one from the Crystallography Open Database"}, "values": {"host_band_gap_eV": 6.35, "stable_charges": null, "transition_levels": [{"charges": "+3/+1", "above_valence_band_eV": null, "below_conduction_band_eV": null}, {"charges": "+1/0", "above_valence_band_eV": 2.1, "below_conduction_band_eV": 4.25}, {"charges": "0/-1", "above_valence_band_eV": 2.86, "below_conduction_band_eV": 3.49}, {"charges": "-1/-3", "above_valence_band_eV": null, "below_conduction_band_eV": null}]}, "ground_state": {"method": "r²SCAN+rVV10", "program": "our DFT code", "energy_above_hull_meV_per_atom": 1, "magnetic_order": "none"}, "notes_on_the_results": {"notes": ["The study in r²SCAN has these doubts. At a charge of +3, but for the move of the valence-band top to HSE06's, holes are bound hardly more deeply than in the perfect crystal, if at all, and may lie on the host. So that charge isn't counted. At a charge of −3, but for the move of the conduction-band bottom to HSE06's, electrons are bound hardly more deeply than in the perfect crystal, if at all, and may lie on the host. So that charge isn't counted. Whether a charge more positive than +1 is stable isn't known, since that turns on an energy that this method can't give. Whether a charge more negative than −1 is stable isn't known, since that turns on an energy that this method can't give. The hybrid ran only on its structures, so a level beside a charge of +3 and −3 isn't settled here either.", "As the Fermi level rises through the gap, the defect's charge seems to go from +3 to +1, then 0, then −1, then −3. (+3/+1) isn't settled, and came out 1.13 eV above the valence-band top and 5.22 eV below the conduction-band bottom. It takes more than one electron at once (negative U), and there the charge +2 lies 0.22 eV higher. (+1/0) lies 2.10 eV above the valence-band top and 4.25 eV below the conduction-band bottom. (0/−1) lies 2.86 eV above the valence-band top and 3.49 eV below the conduction-band bottom. (−1/−3) isn't settled, and came out 5.80 eV above the valence-band top and 0.54 eV below the conduction-band bottom. It takes more than one electron at once (negative U), and there the charge −2 lies 0.15 eV higher.", "Counting from the valence-band top, the study from r²SCAN+rVV10's energies, in HSE06's gap of 5.1 eV, has (+3/+1) at 0.22 eV; (+1/0) at 1.25 eV; (0/−1) at 1.88 eV; (−1/−3) at 4.99 eV. That puts (+3/+1) 4.92 eV, (+1/0) 3.89 eV, (0/−1) 3.26 eV and (−1/−3) 0.15 eV below HSE06's conduction-band bottom. Not all of that study's levels are settled.", "At a charge of −1, it has 1 P at 1.57 Å, where O had 1 P at 1.53 Å. At a charge of 0, with one unpaired electron and 67% of the atoms' spin on one N, it has 1 P at 1.62 Å, where O had 1 P at 1.53 Å. At a charge of −3, it has 1 P at 1.57 Å, where O had 1 P at 1.53 Å. At a charge of +1, it has 1 P at 1.64 Å, where O had 1 P at 1.53 Å, and lies 0.3 Å off the site, and one Tl atom has moved 0.7 Å off its site. At a charge of +3, it has 1 P at 1.64 Å, where O had 1 P at 1.53 Å, and 2 Tl atoms have moved 0.8 to 0.9 Å off their sites.", "At a charge of −1, DD-RSH-CAM leaves a force of 0.9 eV/Å, net of any in the perfect cell, on an atom, so that state might gain up to some tenths of an eV by relaxing.", "Not every starting structure settled in the search for a distortion that traps a hole at a charge of −3, so a lower state at a charge of −2 may have been missed.", "No charge more positive than +3 was calculated, though it may reach one, so a level may be missing. Only the nearest neighbours are listed, so longer bonds may be left out."]}, "run_times": {"this_property": ["Our DFT code, r²SCAN DFPT permittivity and Born charges with their ground state (14 atoms, 60 k-points, further k-points of its own for the field's response): 12 s on 16 vCPUs (AMD EPYC).", "Our DFT code, RPA@r²SCAN dielectric matrix at one q-point with its ground state (14 atoms, 6 k-points, 788 empty bands, 150 eV screening cutoff): 33 s on 16 vCPUs (Intel Xeon).", "Our DFT code, DD-RSH-CAM single point (14 atoms, 36 k-points): 37 s on 16 vCPUs (Intel Xeon).", "Our DFT code, DD-RSH-CAM's screened stand-in single point with band energies (14 atoms, 36 k-points, bands at 7 k-points): 75 s on 16 vCPUs (Intel Xeon).", "Our DFT code, r²SCAN single point, 2 runs (14 atoms): 11 s (60 k-points) and 19 s (192 k-points) on 4 vCPUs (AMD EPYC).", "Our DFT code, r²SCAN single point with band energies, 2 runs (14 atoms, 60 k-points): 8 s (bands at 68 k-points) and 11 s (bands at 110 k-points) on 16 vCPUs (AMD EPYC).", "Our DFT code, HSE06 single point with band energies (14 atoms, 36 k-points, bands at 7 k-points): 58 s on 16 vCPUs (Intel Xeon).", "Our DFT code, r²SCAN single point with band energies (14 atoms, 100 k-points, bands at 4 k-points): 15 s on 4 vCPUs (Intel Xeon).", "Our DFT code, r²SCAN DFPT Γ-point phonons, permittivity and Born charges with their ground state (14 atoms, 60 k-points, further k-points of its own for the field's response): 39 s on 16 vCPUs (Intel Xeon).", "pydefect, finite-size charge corrections, 33 runs: 1 to 3 s each on 4 vCPUs, summing to 78 s.", "Its runs, timed or not, include those on the perfect crystal, and the semilocal search for the defect's structures."]}}